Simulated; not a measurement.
{"formula": "Sc0.25Cr0.75N", "space_group": "Fm-3m", "property": "random alloy", "of": {"alloy": "Sc1-xCrxN", "x": 0.75}, "method": {"name": "r²SCAN on a special quasirandom cell of 64 atoms, at 0 K and without the entropy of mixing; the gap is HSE06's without spin–orbit coupling, from that cell's highest filled level to its lowest empty one", "program": "The DFT code, and icet 4.0 for the arrangement", "known_error": "In our tests on 44 magnetic insulators of 3d metals, HSE06 missed the measured gap, mostly an edge of absorption, by 0.7 eV on average, and was usually too wide."}, "notes": ["The gap is that of one small arrangement, whose outermost levels may lie on a few atoms, so it can differ in a larger cell.", "The cell's spins were started in the antiferromagnetic order that was found for CrN. No other start was tried, so a lower state may exist, and a real alloy's spins may be disordered. The mixing energy is taken from each end member's own lowest state, which for ScN has no moments.", "Without a U, r²SCAN's gap in a compound with moments on an open d shell can be several times too narrow, or missing.", "HSE06 can hold up the moments of an open d shell, and open a false gap in a compound that is really a metal, or make a real gap far too wide.", "r²SCAN can choose the wrong magnetic order for an end member, or give one to a crystal that really has none.", "The distances are means over each shared site's 6 nearest atoms.", "Our list of phases has no other structure of this formula, so none was compared."], "structure": {"cell": {"a": 4.232}, "sites": [[{"Sc": 0.25, "Cr": 0.75}, "4a", 0, 0, 0], ["N", "4b", 0.5, 0.5, 0.5]], "relaxed_in": "r²SCAN", "starting_structure": "one between the relaxed ScN and CrN, both begun in the structure of ScN, which is a measured one from the Crystallography Open Database"}, "values": {"band_gap_eV": 1.63, "mixing_energy_meV_per_atom": 18.7, "interaction_parameter_eV_per_shared_site": 0.2, "formation_energy_eV_per_atom": -1.173, "net_spin_moment_μB_per_atom": 0.0, "mean_sizes_of_spin_moments_in_atomic_spheres_μB": {"Cr": 2.33}, "density_g_per_cm3": 5.63, "volume_Å3_per_atom": 9.47, "volume_above_vegards_law_percent": 0.1, "mean_nearest_neighbour_distances_Å": {"Sc–N": 2.16, "Cr–N": 2.1}}, "ground_state": {"method": "r²SCAN", "program": "dft", "energy_above_hull_meV_per_atom": 27}, "notes_on_the_results": {"notes": ["Among measured and predicted phases the hull is of CrN (Fm-3m) and ScCrN2 (Fd-3m), and lies 8 meV per atom below the end members in this structure, from which the mixing energy is taken.", "The search for the arrangement kept half of the Cr atoms on the sites of each direction of spin, as a random alloy has them on average.", "The structure is the supercell's average, in ScN's symmetry, and the atoms lie up to 0.14 Å from its sites. A learned potential took the relaxation's first steps, and DFT finished it.", "The formation energy is relative to antiferromagnetic bcc Cr, hcp Sc (ferromagnetic in r²SCAN, unlike the real metal; the moments lower it by about 40 meV per atom) and N₂ molecules."]}, "run_times": {"this_property": ["r²SCAN single point, 20 runs: from 2 s (2 atoms, 7×7×7 k-mesh, spin-polarised) to 16 s (8 atoms, 864 k-points, spin-polarised, light settings) on 4 vCPUs (AMD EPYC), summing to 1.9 min.", "r²SCAN single point, 3 runs (spin-polarised): from 7 s (8 atoms, 1,024 k-points, light settings) to 13 min (64 atoms, 90 k-points) on 16 vCPUs, summing to 13 min.", "r²SCAN relaxation, 6 runs: from 2 s (2 atoms, 9×9×9 k-mesh, 4 steps) to 11 s (2 atoms, 22×22×22 k-mesh, spin-polarised, 4 steps) on 4 vCPUs (AMD EPYC), summing to 50 s.", "r²SCAN relaxation, 4 runs (spin-polarised): from 7 s (8 atoms, 240 k-points, 7 steps) to 7.8 min (64 atoms, 36 k-points, 6 steps) on 16 vCPUs, summing to 8.3 min.", "r²SCAN single point with band energies, 4 runs: from 2 s (2 atoms, 10×10×10 k-mesh, bands at 12 k-points) to 14 s (8 atoms, 864 k-points, bands at 24 k-points, spin-polarised) on 4 vCPUs (AMD EPYC), summing to 30 s.", "r²SCAN single point with band energies, 3 runs (spin-polarised): from 11 s (8 atoms, 864 k-points, bands at 301 k-points) to 21 min (64 atoms, 90 k-points, bands at 147 k-points) on 16 vCPUs, summing to 35 min.", "The learned potential PET-OMat, first guess at the structure, which DFT may not use (2 atoms): 12 s on 4 vCPUs (AMD EPYC).", "The learned potential PET-OMat, relaxations of the shaken end members, with the choice of their supercell (64 atoms): 15 s on 4 vCPUs (Intel Xeon).", "icet and the learned potential PET-OMat, search for a special quasirandom structure, and its relaxation to start DFT from, 2 runs (64 atoms): 18 to 35 s each on 4 vCPUs.", "HSE06 single point with band energies (64 atoms, 12 k-points, bands at 2 k-points, spin-polarised): 10 min on 32 vCPUs (Intel Xeon).", "Together these used 21 vCPU-hours.", "Its runs, timed or not, include those on its pure end members."]}}